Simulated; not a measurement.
{"material": "TaNi₂Ga on CdS(10-10)", "family": "metallic compounds on III–V and II–VI semiconductors", "design": {"semiconductor": "CdS", "face": "(10-10)", "contact": "TaNi2Ga"}, "name": "TaNi₂Ga on CdS(10-10)", "semiconductor": "CdS", "semiconductor_face": "(10-10)", "contact": "TaNi2Ga", "contact_structure": "relaxed from COD 1522471", "contact_space_group": "Fm-3m", "spin": "none, so any magnetic order is left out", "terminating_element": null, "segregated_element": null, "method": "Periodic cells of alternating semiconductor and contact, each with two interfaces and its own orientation of the contact, which takes the strain. The learned potential PET-MAD chose each cell's endings and arrangement. Our DFT code then relaxed all but the semiconductor's middle in r²SCAN (PAW, 480 eV). A barrier joins r²SCAN's Fermi level to the bulk's HSE06 band edges through the electrostatic potential in that middle, with spin–orbit coupling in the valence edge. It and the interface energy are means of the cell's two interfaces. The interface energy is against the bulk semiconductor and the strained contact, whose strain energy is the learned potential's, at the chemical potentials given, which are in the middle of any range that is left free, and against the pure element for any added atoms. That with no reservoir has each cell at the potentials that favour it least, of those that the two crystals allow. A relaxation has settled once its forces are under 0.12 eV/Å and the next step promises under 0.03 eV, or once they are under 0.35 eV/Å and two steps have gained under 0.03 eV.", "check_against_measurements": {"summary": "This method failed its comparison with measurements on such contacts. Against 47 published barriers of cleanly laid contacts on III–V crystals, nearly all pure metals and two on an antimony-covered face, it was 0.30 eV off (root mean square), and 0.19 eV too low on average. The difference between two contacts on one crystal was 0.22 eV off, which is worse than the 0.17 eV of predicting none, though the difference between two semiconductors under one metal did beat that. These compounds, the ordered alloys and interface energies are unchecked. So these values are this method's, and aren't known to be a real contact's.", "properties": {}}, "notes": ["with one cell, the barrier is that of the arrangement found, and another search could give a different one", "every interface is clean and at 0 K; the search lets the outer 3 to 4 Å of each crystal mix, which for a reactive metal can take up most or all of the contact, as that may be only 11 Å thick", "the search is short and can miss the lowest arrangement, and the barriers have no image lowering or band bending", "the k-mesh is shifted to leave out the zone's centre, so states at a band's very edge aren't sampled; a negative barrier means that the Fermi level lies in the band, and its size is rough", "VASP supplied the band edges' small steps from the k-mesh to the true extrema, and the spin–orbit shift", "the comparison with measurements above has no II–VI crystal; in a separate one, electron barriers on ZnS, ZnTe and CdTe were nearly 0.4 eV too low"], "electron_barrier_eV": 0.59, "hole_barrier_eV": 1.58, "hse06_band_gap_eV": 2.16, "interface_energy_J_per_m2": 1.02, "interface_energy_with_no_reservoir_J_per_m2": 1.36, "values_are": "means over the cells", "cells_without_a_result": 0, "barrier_standard_error_eV": 0.14, "barrier_standard_error_is": "from the 0.14 eV by which such a contact's cells usually scatter", "chemical_potentials_against_the_elements_eV": {"Cd": -0.81, "S": -0.81, "Ta": -0.49, "Ni": -0.25, "Ga": -0.49}, "cells": [{"contact_face": "(111)", "contact_strains_percent": [-0.4, -6.6], "area_angstrom2": 56.5, "formula": "Cd28Ga16Ni30S28Ta12", "electron_barrier_eV": 0.59, "hole_barrier_eV": 1.58, "interface_energy_J_per_m2": 1.02, "rough_electron_barriers_at_the_semiconductors_upper_and_lower_faces_from_the_field_in_its_middle_eV": [0.7, 0.47], "k_mesh": [4, 4, 1], "largest_force_eV_per_angstrom": 0.024, "relaxation_settled": true, "thickest_mixed_layer_angstrom": 0.0, "contact_atoms": 58, "contact_atoms_over_3.6_angstrom_from_the_semiconductors": 40, "structure_from_the_learned_potential": {"lattice_angstrom": [[4.17, 6.778, 0.0], [-4.17, 6.778, 0.0], [2.09, 0.093, 38.537]], "species": ["Ta", "Ta", "Ta", "Ta", "Ni", "Ni", "Ni", "Ni", "Ga", "Ga", "Ga", "Ga", "Ni", "Ni", "Ni", "Ni", "Cd", "Cd", "S", "S", "S", "S", "Cd", "Cd", "Cd", "Cd", "S", "S", "Cd", "S", "Cd", "S", "Cd", "S", "Cd", "S", "Cd", "S", "Cd", "S", "Cd", "S", "Cd", "S", "Cd", "S", "Cd", "S", "Cd", "S", "Cd", "S", "Cd", "S", "Cd", "S", "Cd", "S", "Cd", "S", "S", "S", "Cd", "Cd", "Cd", "Cd", "S", "S", "S", "S", "Cd", "Cd", "Ni", "Ni", "Ga", "Ga", "Ga", "Ga", "Ni", "Ni", "Ni", "Ni", "Ta", "Ta", "Ta", "Ta", "Ni", "Ni", "Ni", "Ni", "Ga", "Ga", "Ga", "Ga", "Ni", "Ni", "Ni", "Ni", "Ta", "Ta", "Ta", "Ta", "Ni", "Ni", "Ni", "Ni", "Ga", "Ga", "Ga", "Ga", "Ni", "Ni", "Ni", "Ni"], "cartesian_positions_angstrom": [[-0.015, 4.316, -15.706], [-0.016, 11.116, -15.694], [2.088, 7.414, -15.65], [-2.125, 7.414, -15.649], [2.064, 9.831, -14.899], [-2.094, 9.83, -14.895], [-0.017, 6.517, -14.427], [-0.017, 13.284, -14.364], [-2.099, 5.252, -13.882], [2.067, 5.252, -13.881], [-0.015, 8.815, -14.012], [-0.016, 2.04, -14.024], [-0.016, 4.247, -13.217], [-0.016, 11.013, -13.201], [-2.099, 7.624, -13.204], [2.07, 7.623, -13.204], [-0.012, 6.745, -11.644], [-0.012, -0.011, -11.618], [-0.004, 4.225, -11.055], [-0.003, 11.024, -11.04], [2.064, 7.587, -10.396], [-2.088, 7.587, -10.396], [-2.09, 3.309, -10.036], [-2.086, 10.087, -10.036], [2.079, 6.737, -7.908], [-2.088, 6.737, -7.909], [-2.085, 4.202, -7.692], [2.082, 4.202, -7.692], [-0.001, 3.326, -6.567], [-0.004, 0.781, -6.683], [-0.001, 10.108, -6.569], [-0.004, 7.562, -6.681], [0.0, 0.003, -4.214], [0.0, 11.004, -4.214], [0.0, 6.781, -4.214], [0.0, 4.226, -4.214], [2.085, 3.392, -3.01], [-2.085, 7.615, -3.01], [-2.085, 3.392, -3.01], [2.085, 7.615, -3.01], [-2.085, 6.781, -0.602], [-2.085, 4.226, -0.602], [2.085, 6.781, -0.602], [2.085, 4.226, -0.602], [0.0, 10.169, 0.602], [0.0, 7.615, 0.602], [0.0, 3.392, 0.602], [0.0, 0.837, 0.602], [0.0, 6.781, 3.01], [0.0, 4.226, 3.01], [0.0, 0.003, 3.01], [0.0, 11.004, 3.01], [-2.085, 3.392, 4.214], [2.085, 7.615, 4.214], [2.085, 3.392, 4.214], [-2.085, 7.615, 4.214], [2.085, 6.772, 6.608], [2.088, 4.217, 6.624], [-2.085, 6.772, 6.608], [-2.083, 4.216, 6.624], [-0.0, 7.608, 7.81], [0.0, 0.831, 7.81], [0.003, 3.385, 7.815], [0.002, 10.163, 7.816], [-0.001, 6.766, 10.191], [-4.17, 6.766, 10.191], [0.004, 4.217, 10.234], [0.003, 10.994, 10.234], [2.085, 7.673, 11.379], [-2.086, 7.677, 11.379], [-2.079, 3.677, 11.618], [2.092, 3.684, 11.623], [-2.104, 6.204, 13.012], [2.065, 6.205, 13.018], [-0.018, 5.213, 13.774], [-0.02, 11.992, 13.774], [2.068, 8.434, 13.989], [-2.104, 8.434, 13.986], [-2.104, 3.98, 14.23], [2.066, 3.978, 14.239], [-0.017, 7.395, 14.947], [-0.018, 0.618, 14.949], [-0.012, 9.79, 15.391], [-0.021, 3.013, 15.392], [-2.102, 6.134, 15.522], [2.067, 6.138, 15.529], [-2.095, 8.484, 16.589], [-0.018, 5.247, 16.649], [-0.017, 12.025, 16.648], [2.076, 8.48, 16.605], [-0.013, 0.695, 17.482], [-2.101, 4.034, 17.315], [2.068, 4.035, 17.312], [-0.012, 7.472, 17.48], [2.072, 6.31, 18.142], [-0.016, 9.757, 17.942], [-0.015, 2.979, 17.946], [-2.098, 6.314, 18.132], [-0.018, 5.19, 19.169], [-2.096, 8.697, 19.167], [2.071, 8.695, 19.182], [-0.009, 11.965, 19.168], [-0.014, 0.766, 20.246], [-2.098, 4.168, 20.299], [2.072, 4.18, 20.289], [-0.006, 7.544, 20.249], [2.075, 6.498, 20.942], [-0.008, 9.782, 21.032], [-0.02, 3.004, 21.029], [-2.095, 6.493, 20.913], [-0.008, 5.304, 21.674], [-2.1, 8.766, 21.824], [2.071, 8.754, 21.885], [-0.01, 12.082, 21.673]]}, "structure_relaxed_in_r2scan": {"lattice_angstrom": [[4.17, 6.778, 0.0], [-4.17, 6.778, 0.0], [2.082, 0.135, 38.63]], "species": ["Ta", "Ta", "Ta", "Ta", "Ni", "Ni", "Ni", "Ni", "Ga", "Ga", "Ga", "Ga", "Ni", "Ni", "Ni", "Ni", "Cd", "Cd", "S", "S", "S", "S", "Cd", "Cd", "Cd", "Cd", "S", "S", "Cd", "S", "Cd", "S", "Cd", "S", "Cd", "S", "Cd", "S", "Cd", "S", "Cd", "S", "Cd", "S", "Cd", "S", "Cd", "S", "Cd", "S", "Cd", "S", "Cd", "S", "Cd", "S", "Cd", "S", "Cd", "S", "S", "S", "Cd", "Cd", "Cd", "Cd", "S", "S", "S", "S", "Cd", "Cd", "Ni", "Ni", "Ga", "Ga", "Ga", "Ga", "Ni", "Ni", "Ni", "Ni", "Ta", "Ta", "Ta", "Ta", "Ni", "Ni", "Ni", "Ni", "Ga", "Ga", "Ga", "Ga", "Ni", "Ni", "Ni", "Ni", "Ta", "Ta", "Ta", "Ta", "Ni", "Ni", "Ni", "Ni", "Ga", "Ga", "Ga", "Ga", "Ni", "Ni", "Ni", "Ni"], "cartesian_positions_angstrom": [[-0.007, 4.333, -15.723], [-0.008, 11.119, -15.71], [2.1, 7.317, -15.704], [-2.115, 7.317, -15.703], [2.076, 9.78, -15.065], [-2.091, 9.78, -15.062], [-0.008, 6.501, -14.348], [-0.007, 13.26, -14.296], [-2.089, 5.193, -13.903], [2.075, 5.194, -13.902], [-0.007, 8.818, -14.017], [-0.008, 2.034, -14.044], [-0.007, 4.228, -13.218], [-0.007, 11.004, -13.195], [-2.096, 7.606, -13.285], [2.081, 7.606, -13.286], [-0.006, 6.77, -11.651], [-0.007, 0.012, -11.622], [-0.006, 4.251, -11.04], [-0.006, 11.042, -11.023], [2.07, 7.602, -10.384], [-2.084, 7.602, -10.385], [-2.09, 3.321, -10.036], [-2.092, 10.098, -10.037], [2.08, 6.746, -7.913], [-2.087, 6.746, -7.914], [-2.087, 4.218, -7.679], [2.081, 4.218, -7.68], [-0.003, 3.33, -6.57], [-0.004, 0.792, -6.682], [-0.003, 10.111, -6.572], [-0.004, 7.573, -6.679], [0.0, 0.003, -4.214], [0.0, 11.004, -4.214], [0.0, 6.781, -4.214], [0.0, 4.226, -4.214], [2.085, 3.392, -3.01], [-2.085, 7.615, -3.01], [-2.085, 3.392, -3.01], [2.085, 7.615, -3.01], [-2.085, 6.781, -0.602], [-2.085, 4.226, -0.602], [2.085, 6.781, -0.602], [2.085, 4.226, -0.602], [0.0, 10.169, 0.602], [0.0, 7.615, 0.602], [0.0, 3.392, 0.602], [0.0, 0.837, 0.602], [0.0, 6.781, 3.01], [0.0, 4.226, 3.01], [0.0, 0.003, 3.01], [0.0, 11.004, 3.01], [-2.085, 3.392, 4.214], [2.085, 7.615, 4.214], [2.085, 3.392, 4.214], [-2.085, 7.615, 4.214], [2.085, 6.725, 6.592], [2.086, 4.18, 6.634], [-2.085, 6.726, 6.592], [-2.085, 4.18, 6.634], [0.0, 7.566, 7.765], [-0.0, 0.789, 7.765], [0.0, 3.334, 7.839], [0.001, 10.111, 7.838], [0.001, 6.698, 10.153], [-4.171, 6.698, 10.154], [0.002, 4.15, 10.25], [0.002, 10.928, 10.249], [2.085, 7.62, 11.286], [-2.085, 7.617, 11.284], [-2.083, 3.508, 11.619], [2.088, 3.504, 11.615], [-2.095, 6.366, 13.082], [2.075, 6.367, 13.082], [-0.011, 5.406, 13.787], [-0.01, 12.184, 13.786], [2.073, 8.527, 14.109], [-2.098, 8.527, 14.107], [-2.095, 4.095, 14.188], [2.075, 4.095, 14.183], [-0.012, 7.51, 15.156], [-0.012, 0.732, 15.154], [-0.013, 9.966, 15.354], [-0.01, 3.188, 15.357], [-2.097, 6.184, 15.612], [2.074, 6.18, 15.61], [-2.096, 8.522, 16.652], [-0.011, 5.31, 16.723], [-0.012, 12.087, 16.721], [2.074, 8.518, 16.652], [-0.013, 0.706, 17.597], [-2.096, 4.093, 17.37], [2.073, 4.098, 17.382], [-0.009, 7.484, 17.601], [2.075, 6.372, 18.442], [-0.012, 9.773, 17.857], [-0.011, 2.994, 17.862], [-2.097, 6.372, 18.428], [-0.015, 5.083, 19.236], [-2.094, 8.798, 19.251], [2.072, 8.801, 19.251], [-0.007, 11.859, 19.234], [-0.014, 0.707, 20.088], [-2.097, 4.224, 20.379], [2.074, 4.234, 20.365], [-0.008, 7.482, 20.096], [2.075, 6.569, 21.037], [0.002, 9.702, 21.082], [-0.024, 2.923, 21.079], [-2.098, 6.563, 21.018], [-0.013, 5.252, 21.736], [-2.097, 8.801, 22.069], [2.074, 8.768, 22.138], [-0.009, 12.031, 21.735]]}}], "notes_on_the_results": {"notes": ["the search could add or remove atoms at the chemical potentials given, as if from a reservoir, and the interface energy includes what that gained; had the two crystals been their only source, with pure elements left over, the same cells would give 1.36 J/m², or less if those elements reacted in turn", "the calculated gap is 0.2 to 0.4 eV narrower than the measured one"]}, "run_times": ["structure search with the learned potential PET-MAD (114 atoms): 544 s on 16 vCPUs (Intel Xeon).", "r²SCAN relaxation in our DFT code (114 atoms): 307 s on 16 vCPUs (AMD EPYC).", "r²SCAN single point in our DFT code (114 atoms): 727 s on 16 vCPUs (AMD EPYC)."]}